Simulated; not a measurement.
{"formula": "TlTaV2O8", "space_group": "Pnma", "property": "electric field gradients and quadrupole couplings", "method": {"name": "r²SCAN", "program": "dft", "known_error": "In our tests on 74 crystals, 83 quadrupole couplings of various elements lay typically 10% from the measured ones, and within 25% four times in five, though small ones can be far off."}, "notes": ["The gradients are for atoms at rest. Vzz is the tensor's principal value of largest size. A coupling is the size of eQVzz/h, for the isotope's tabulated quadrupole moment Q (Stone, IAEA, INDC(NDS)-0833, 2021). A site's number counts its element's sites in the structure's order.", "Spin–orbit coupling is left out, which can move the gradients at and beside Tl and Ta. In our tests it moved some heavy elements' by next to nothing, and Bi's in Bi₂Se₃ by over half.", "We haven't compared a gradient at Tl with measurement, so the known error doesn't cover it.", "The remaining notes are on the crystal's structure and ground state.", "In our tests on thirteen oxides of pentavalent V, the gap in r²SCAN was from 13% narrower than the measured one to 30% wider, and more often wider."], "caution": "Some of these results are doubtful; see the notes after them.", "values": {"sites": {"Tl": {"Vzz_1e21_V_per_m2": -5.73, "asymmetry": 0.94}, "Ta": {"Vzz_1e21_V_per_m2": -4.85, "asymmetry": 0.45, "isotope": "181Ta", "quadrupole_coupling_size_MHz": 372, "highest_NQR_line_MHz": 78.0}, "V1": {"Vzz_1e21_V_per_m2": -2.17, "asymmetry": 0.33, "Vzz_axis": "towards a neighbouring O", "isotope": "51V", "quadrupole_coupling_size_MHz": 2.73, "highest_NQR_line_MHz": 0.578}, "V2": {"Vzz_1e21_V_per_m2": -1.96, "asymmetry": 0.29, "Vzz_axis": "along c", "isotope": "51V", "quadrupole_coupling_size_MHz": 2.47, "highest_NQR_line_MHz": 0.524}, "O1": {"Vzz_1e21_V_per_m2": 3.32, "asymmetry": 0.72, "isotope": "17O", "quadrupole_coupling_size_MHz": 2.06, "highest_NQR_line_MHz": 0.57}, "O2": {"Vzz_1e21_V_per_m2": 2.91, "asymmetry": 0.8, "isotope": "17O", "quadrupole_coupling_size_MHz": 1.8, "highest_NQR_line_MHz": 0.492}, "O3": {"Vzz_1e21_V_per_m2": 0.8, "asymmetry": 0.78, "isotope": "17O", "quadrupole_coupling_size_MHz": 0.495, "highest_NQR_line_MHz": 0.136}, "O4": {"Vzz_1e21_V_per_m2": -0.89, "asymmetry": 0.19, "isotope": "17O", "quadrupole_coupling_size_MHz": 0.549, "highest_NQR_line_MHz": 0.164}, "O5": {"Vzz_1e21_V_per_m2": 3.24, "asymmetry": 0.23, "isotope": "17O", "quadrupole_coupling_size_MHz": 2.0, "highest_NQR_line_MHz": 0.595}, "O6": {"Vzz_1e21_V_per_m2": 2.93, "asymmetry": 0.7, "isotope": "17O", "quadrupole_coupling_size_MHz": 1.81, "highest_NQR_line_MHz": 0.504}}}, "structure": {"cell": {"a": 15.009, "b": 5.601, "c": 8.978}, "sites": [["Tl", "4c", 0.0967, 0.25, 0.061], ["Ta", "4c", 0.1588, 0.25, 0.5043], ["V", "4c", 0.3383, 0.25, 0.2537], ["V", "4c", 0.4386, 0.25, 0.8152], ["O", "4c", 0.0357, 0.25, 0.5829], ["O", "4c", 0.2798, 0.25, 0.4225], ["O", "4c", 0.4441, 0.25, 0.2869], ["O", "4c", 0.4592, 0.25, 0.6365], ["O", "8d", 0.1233, 0.0045, 0.3572], ["O", "8d", 0.1898, 0.0013, 0.6501]], "relaxed_in": "r²SCAN", "starting_structure": "a calculated one from the Materials Project"}, "ground_state": {"method": "r²SCAN", "program": "dft", "energy_above_hull_meV_per_atom": 0, "magnetic_order": "none"}, "notes_on_the_results": {"notes": ["By Löwdin's projections, V1's d orbitals hold 3.25 electrons, and dxy + dx²−y² − (dxz + dyz)/2 − dz² is −0.21, with z along the axis of Vzz; V2's d orbitals hold 3.24 electrons, and dxy + dx²−y² − (dxz + dyz)/2 − dz² is −0.17, with z along the axis of Vzz. These counts move charge from anions to cations, so they compare only between sites with like neighbours, and to about 0.03 electron. A positive imbalance makes Vzz more positive, but uneven p orbitals, which aren't counted, often outweigh it.", "Where the asymmetry is near 1, Vzz's sign and axis say little."]}, "run_times": {"this_property": ["r²SCAN single point with electric field gradients (48 atoms, 60 k-points): 33 s on 16 vCPUs (AMD EPYC).", "r²SCAN single point (48 atoms, 60 k-points): 42 s on 16 vCPUs (AMD EPYC).", "Together these used 20 vCPU-minutes."]}}